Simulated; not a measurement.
{"formula": "K3AgCd2F9", "space_group": "P-3m1", "property": "orbital make-up of the electronic states", "method": {"name": "r²SCAN, with Löwdin's projections of the states", "program": "our DFT code", "known_error": "In our tests on 61 crystals, our DFT code and VASP agreed within 0.05 eV on a centre and 1 point on a share nine times in ten, but another choice of orbitals often changes a share by 10 to 60% of itself, and typically moves a centre by 0.1 eV, or by 0.3 for an early metal's d and 0.7 for a metal's p."}, "notes": ["Our DFT code projects the states on free atoms' orbitals, made orthogonal by Löwdin's method, and our own script averages over energy, so counts and shares are approximate.", "A shell's centre is the mean energy of the middle 80% of its filled states, over all its element's atoms, and its marks are the means around their 10% and 90% points. Its count includes its share of the bonds, so a formally empty shell has one too.", "What a shell has below the lowest energy that is counted, as in the 2s bands of N, O and F, is left out, so its count can be short.", "In our tests against measurement (in arXiv:1505.05245 and arXiv:2007.11150), r²SCAN put the d states of Zn and Cd 1.6 to 3.2 eV too high.", "Energies are from the Fermi level, and states are counted down to −12 eV, or −17 for K 3p and Cd 4d. A shell may have gaps between its marks, so its centre is a mean and needn't be a level. Weight in a distant band can pull a mark far out, and the centre too.", "Densities of states are of both spins, and are converged to about 5%, except beside narrow peaks and in dips. Those at the Fermi level are averaged over about 0.1 eV, so beside a steep edge they take in its tail.", "The empty d shell of K isn't projected on, though those of Ca, Sr and Ba are. So the other atoms' figures take in part of that weight, and can read up to about a fifth higher than they would beside one of those three.", "The rest of the states lies in shells that aren't named, such as most elements' outer s, or in no orbital, as between the atoms. Most metals' empty p shells aren't projected on, so their neighbours' counts and shares take in part of that weight.", "The remaining notes are on the crystal's structure and ground state.", "Without a U, r²SCAN can turn an insulating oxide or halide with moments into a metal.", "r²SCAN can give a metal moments that are too large, or that the real one lacks, and can choose the wrong order."], "caution": "The crystal's structure or ground state is in some doubt; see the notes after the results.", "values": {"filled_shells": {"K 3p": {"electrons_per_atom": 6.0, "centre_eV": -12.58, "lower_mark_eV": -12.7, "upper_mark_eV": -12.5}, "Ag 4d": {"electrons_per_atom": 9.4, "centre_eV": -2.83, "lower_mark_eV": -5.0, "upper_mark_eV": -0.8}, "Cd 4d": {"electrons_per_atom": 9.9, "centre_eV": -6.56, "lower_mark_eV": -7.5, "upper_mark_eV": -3.6}, "F 2p": {"electrons_per_atom": 5.8, "centre_eV": -3.57, "lower_mark_eV": -5.7, "upper_mark_eV": -2.4}}, "states_at_the_fermi_level_per_eV_per_atom": 0.18, "mean_states_per_eV_per_atom_in_ranges_from_the_fermi_level": {"−1.5 to 0 eV": 0.13, "−0.3 to 0 eV": 0.14, "0 to 0.3 eV": 0.22, "0 to 1.5 eV": 0.044}, "shares_at_the_fermi_level_percent": {"Ag 4d": 56, "F 2p": 38, "Cd 4d": 3, "the rest": 3}, "states_at_the_fermi_level_per_eV_per_atom_of_its_element": {"Ag 4d": 1.48, "Cd 4d": 0.038, "F 2p": 0.11}}, "structure": {"cell": {"a": 6.175, "c": 7.588}, "sites": [["K", "1a", 0, 0, 0], ["K", "2d", "1/3", "2/3", 0.3474], ["Ag", "1b", 0, 0, 0.5], ["Cd", "2d", "1/3", "2/3", 0.8342], ["F", "3e", 0.5, 0, 0], ["F", "6i", 0.1685, 0.8315, 0.6641]], "relaxed_in": "r²SCAN", "starting_structure": "a calculated one from the Alexandria database"}, "ground_state": {"method": "r²SCAN", "program": "our DFT code", "energy_above_hull_meV_per_atom": 47, "magnetic_order": "ferromagnetic", "kind_of_order_is_decided_in_this_method": false}, "notes_on_the_results": {"notes": ["Within 1.5 eV of the Fermi level the density of states, per eV and atom and averaged over about 0.1 eV, is highest (0.29) at +0.10 eV. It stays above half of that from −0.08 to +0.23 eV. Within 1.5 eV of the Fermi level it is lowest (0.000) at the upper end of that range.", "The remaining notes are on the crystal's structure and ground state.", "The magnetic order is undecided, since the lowest states are too close to rank with confidence.", "The Ag ions lie on a symmetry axis and, by a rough count from the net moment, may have their d level partly filled. Uniform strains that split it led to no clearly lower state, but no run started from a Jahn–Teller distortion that alternates from ion to ion. So r²SCAN could have missed a gap that needs such a distortion, or an order of the orbitals or charges.", "The ground state's Fermi level lies about 0.2 eV below a gap of about 2.6 eV, with 1 hole between them for every 15 atoms."]}, "run_times": {"this_property": ["Our DFT code, r²SCAN single point with density of states (15 atoms, 245 k-points, 1,296-point k-mesh for the density of states, spin-polarised): 44 s on 16 vCPUs (Intel Xeon)."]}}